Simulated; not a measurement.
{"formula": "CaPt2Al3", "space_group": "P6/mmm", "property": "relaxed structure and formation energy", "method": {"name": "r²SCAN", "program": "our DFT code", "known_error": "On alloys and other crystals with few anions or none in our tests, it missed measured formation enthalpies by 0.05 eV per atom and volumes by 1.5% on average. Its competing phases and elements may have used any of our builds. Put on one zero, their energies agreed within 0.13 meV per atom in nine of ten, but about one magnetic run in fifty ended in another state."}, "notes": ["A learned potential took the relaxation's first steps, and DFT finished it. No distortion of lower symmetry was looked for, except any that an order of spins or orbitals brings, so the crystal may be unstable against one.", "The values with spin–orbit coupling rest on a further run, with no atom moved. All the others leave it out. In our tests on six compounds, our DFT code and VASP differed by 0.01 eV per atom on average in the coupling's effect on the formation energy.", "The hull is built from a list of measured and predicted phases of these elements, in the same method. Most of those were relaxed by a learned potential and then loosely by DFT, which in a few left the potential's cell as it was.", "In our tests the cohesive energies of 22 transition metals missed by 0.4 eV per atom on average, and a compound carries its elements' errors in proportion.", "The states at the Fermi level are averaged over about 0.1 eV.", "A label such as Ca1 counts that element's sites, in the structure's order.", "The formation energy is relative to fcc Ca, fcc Pt and fcc Al.", "Our list of phases has no other structure of this formula, so none was compared."], "values": {"formation_energy_eV_per_atom": -1.012, "energy_above_hull_meV_per_atom": 23, "cohesive_energy_eV_per_atom": 5.05, "band_gap_eV": 0.0, "states_at_fermi_level_per_eV_per_atom": 0.41, "unenhanced_sommerfeld_coefficient_mJ_per_K2_per_mol_of_atoms": 0.97, "density_g_per_cm3": 7.94, "volume_Å3_per_atom": 17.82, "magnetic_order": "none", "formation_energy_with_spin_orbit_eV_per_atom": -0.994, "band_gap_with_spin_orbit_eV": 0.0, "states_at_fermi_level_with_spin_orbit_per_eV_per_atom": 0.37, "dimensions_of_bonding": 3, "is_polar": false, "nearest_neighbours_Å": {"Pt–Al": 2.58, "Ca–Pt": 3.01}, "neighbours": {"Ca1": "6 Pt at 3.01 Å and 12 Al at 3.54 Å", "Ca2": "6 Pt at 3.21 Å and 12 Al (6 at 3.29 and 6 at 3.43 Å)", "Pt": "6 Al (4 at 2.58 and 2 at 2.59 Å), 3 Ca (1 at 3.01 and 2 at 3.21 Å) and 2 Pt at 3.01 Å", "Al1": "4 Pt at 2.59 Å, 4 Al at 2.79 Å and 4 Ca at 3.43 Å", "Al2": "4 Pt at 2.58 Å, 4 Al (2 at 2.79 and 2 at 2.85 Å) and 4 Ca (2 at 3.29 and 2 at 3.54 Å)"}, "lowest_mixture_of_other_formulas": [{"formula": "CaPt3Al5", "space_group": "Pnma", "share_of_atoms": 0.75, "formation_energy_eV_per_atom": -1.036, "structure_is_by_analogy": true}, {"formula": "CaPtAl", "space_group": "Pnma", "share_of_atoms": 0.25, "formation_energy_eV_per_atom": -1.034, "structure_is_from": "the Materials Project"}], "energy_above_that_mixture_meV_per_atom": 23}, "structure": {"cell": {"a": 9.417, "c": 4.175}, "sites": [["Ca", "1a", 0, 0, 0], ["Ca", "2d", "1/3", "2/3", 0.5], ["Pt", "6l", 0.1842, 0.3684, 0], ["Al", "3f", 0.5, 0, 0], ["Al", "6k", 0.3031, 0, 0.5]], "relaxed_in": "r²SCAN", "before_relaxation": {"source": "a guess, made by putting other elements into another crystal's structure, and relaxing or resizing it with learned potentials", "space_group": "P6/mmm", "cell": {"a": 9.427, "c": 4.184}, "sites": [["Ca", "1a", 0, 0, 0], ["Ca", "2d", "1/3", "2/3", 0.5], ["Pt", "6l", 0.1832, 0.3664, 0], ["Al", "3f", 0.5, 0, 0], ["Al", "6k", 0.3062, 0, 0.5]]}}, "notes_on_the_results": {"notes": ["The relaxed crystal is itself among the listed phases, one built by analogy with a form of CaPd₂Al₃.", "No lower state came from starting with parallel spins."]}, "run_times": {"relaxation_and_ground_state": ["The learned potential PET-MAD, first guess at the structure, which DFT may not use (18 atoms): 7 s on 4 vCPUs (AMD EPYC).", "Our DFT code, r²SCAN single point, 5 runs (18 atoms): from 25 s (144 k-points, light settings) to 71 s (324 k-points) on 4 vCPUs (Intel Xeon), summing to 4.2 min.", "Our DFT code, r²SCAN relaxation, 2 runs (18 atoms): 14 s (324 k-points, 4 steps) and 25 s (144 k-points, 5 steps) on 16 vCPUs (Intel Xeon).", "Our DFT code, r²SCAN single point with band energies (18 atoms, 250 k-points, bands at 92 k-points): 25 s on 16 vCPUs (Intel Xeon).", "Our DFT code, r²SCAN single point with density of states (18 atoms, 63 k-points, 504-point k-mesh for the density of states): 7 s on 16 vCPUs (AMD EPYC).", "Our DFT code, r²SCAN+SOC single point with density of states (18 atoms, 63 k-points, 504-point k-mesh for the density of states): 18 s on 16 vCPUs (AMD EPYC).", "Together these used 41 vCPU-minutes."]}}